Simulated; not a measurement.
{"material": "amorphous Si₈Se₇₈Te₁₄", "nominal_atomic_percent": {"Se": 78.0, "Si": 8.0, "Te": 14.0}, "how_its_cells_were_made": "A learned potential (a NEP) cooled 6 melts of about 100 atoms (starting temperature 1200 K) at 0.7 K/ps, under 0.3 GPa, and another, PET-MAD, annealed them. VASP, in r²SCAN+rVV10 without spin, then relaxed each glass's atoms and volume at 0 K. The melts were cooled under a load, which was chosen to bring six trial glasses near their measured densities. So fast a quench leaves more disorder than a real glass has, and the composition may really crystallise or unmix.", "cell": "Number 5 of 6. One cell's values scatter about the glass's.", "atoms_in_the_cell": {"Se": 78, "Si": 8, "Te": 14}, "structure": {"method": "A learned potential's quench, last relaxed in r²SCAN+rVV10 by our DFT code.", "cubic_cell_side_angstrom": 14.87, "positions_angstrom": {"Se": [[8.37, 5.43, 9.07], [10.05, 14.79, 2.0], [14.46, 3.99, 6.47], [5.85, 10.27, 8.69], [12.1, 12.96, 4.47], [13.49, 7.08, 4.23], [8.61, 7.67, 14.02], [0.43, 6.69, 9.57], [7.49, 13.51, 7.96], [11.02, 6.77, 10.71], [2.8, 11.45, 10.74], [13.9, 10.2, 10.19], [3.77, 11.45, 5.63], [12.56, 1.93, 4.06], [1.47, 1.44, 4.58], [12.5, 6.97, 12.52], [13.46, 3.34, 0.49], [2.01, 13.34, 9.65], [8.73, 1.66, 13.88], [9.43, 7.45, 6.23], [13.04, 3.11, 11.27], [8.24, 12.72, 4.57], [11.95, 5.9, 8.69], [11.69, 12.85, 10.91], [9.68, 10.54, 8.91], [6.92, 3.89, 10.24], [7.2, 7.44, 8.87], [3.01, 2.63, 10.63], [9.66, 8.94, 4.45], [12.05, 11.93, 0.76], [2.44, 4.22, 3.28], [12.22, 9.2, 13.32], [1.75, 3.62, 7.3], [1.59, 0.0, 0.11], [1.74, 10.4, 6.02], [12.42, 6.66, 0.72], [5.05, 0.85, 14.12], [0.26, 7.43, 7.37], [6.91, 0.18, 13.05], [10.18, 11.01, 1.95], [9.09, 7.16, 1.38], [10.91, 13.83, 14.84], [7.0, 7.22, 2.46], [0.79, 10.39, 3.68], [1.23, 2.24, 9.21], [4.78, 9.11, 12.42], [9.91, 0.63, 6.2], [0.93, 14.18, 3.68], [11.48, 4.52, 1.05], [3.91, 14.03, 8.45], [3.64, 2.95, 1.72], [4.9, 2.56, 7.14], [3.91, 6.53, 6.36], [1.09, 8.73, 12.64], [7.16, 11.98, 11.41], [0.52, 10.34, 0.74], [2.57, 9.66, 9.22], [14.71, 14.57, 1.67], [13.66, 0.22, 6.96], [3.33, 13.73, 6.2], [5.29, 6.83, 11.98], [3.4, 6.28, 10.64], [14.48, 12.16, 13.49], [7.7, 2.8, 0.71], [7.02, 3.08, 3.95], [6.26, 10.83, 14.67], [8.15, 8.55, 10.84], [2.42, 4.55, 11.88], [8.35, 5.5, 13.07], [14.32, 6.67, 2.05], [6.18, 6.89, 6.05], [13.77, 13.64, 11.6], [10.0, 1.04, 9.81], [3.47, 6.3, 2.64], [2.87, 7.59, 4.47], [9.58, 5.32, 5.2], [10.87, 11.9, 7.27], [9.97, 14.29, 11.56]], "Si": [[11.99, 0.19, 5.41], [14.31, 1.9, 5.53], [0.8, 8.79, 10.38], [9.26, 13.31, 6.53], [10.13, 12.87, 3.27], [6.32, 9.92, 10.93], [14.16, 10.12, 12.47], [7.68, 11.6, 9.19]], "Te": [[10.54, 3.31, 10.84], [7.27, 9.5, 3.64], [6.34, 4.55, 14.26], [13.33, 9.66, 4.27], [7.26, 12.84, 1.05], [13.01, 1.75, 13.44], [2.61, 11.71, 1.02], [12.55, 7.84, 7.21], [1.91, 2.49, 14.75], [6.97, 1.9, 8.74], [4.59, 9.81, 1.44], [7.34, 4.38, 6.1], [5.45, 1.23, 5.06], [5.14, 14.33, 1.64]]}}, "density": {"method": "The volume that VASP's r²SCAN+rVV10 gave after the learned potential's quench.", "known_error": "It was about 4% under the measured density in 32 chalcogenide glasses and films.", "g_per_cm3": 4.13}, "thermal_conductivity": {"method": "Calculated by the harmonic theory of Allen and Feldman, in r²SCAN+rVV10 without spin, by our plane-wave PAW DFT code. That relaxed the cell's atoms again at its volume, to 0.003 eV/Å, and found its force constants by perturbation theory, at 300 eV and Γ. They were interpolated to 4×4×4 wavevectors, with the long-ranged forces of the Born charges. A mode's diffusivity sums its couplings to the others by the heat flux, and we gave that sum's delta function a Gaussian's standard deviation of 0.35 meV, which is four spacings of the lower half of the modes. The modes have Bose–Einstein statistics, and the structure is frozen at every temperature. Anharmonicity, the long free paths of sound waves, any electrons' heat and a film's interfaces are left out.", "known_error": "It usually reads low, and it failed its check on changes. For about 35 chalcogenide glasses and films at room temperature, it gave a median of about 0.75 of the measured value, and 0.6 to 1.15 for eight in ten. Most bulk selenides read about 0.7, as did Ge₂Sb₂Te₅, the best-measured film, while one laboratory's films and two Te-rich glasses mostly read high. It followed the changes among bulk Ge–Ga–Se glasses, but among like tellurides it did worse than assuming none. Other temperatures are unchecked, and many such glasses soften or crystallise below 600 K.", "at_300_k_w_per_m_k": 0.122, "along_x_y_and_z_at_300_k_w_per_m_k": [0.116, 0.122, 0.13], "by_temperature_w_per_m_k": {"100 K": 0.115, "150 K": 0.119, "200 K": 0.121, "250 K": 0.122, "300 K": 0.122, "400 K": 0.123, "500 K": 0.123, "600 K": 0.123}}, "dielectric_response": {"method": "Perturbation theory in r²SCAN+rVV10 by our DFT code, on one shifted k-point, with the ions' part from the harmonic modes at Γ. One soft mode can dominate that part in a cell.", "known_error": "These weren't checked against measurements, and defect levels in a quenched cell's gap can inflate them. In 99 chalcogenide cells the electronic constant was a median 6% above that of a method in VASP, and the static one 9%. In this cell, the program warned that the k-points may be too few for this response.", "electronic_dielectric_constant": 7.58, "static_dielectric_constant": 12.2, "mean_born_charges_e": {"Se": -0.38, "Si": 2.35, "Te": 0.79}}, "run_times": ["r²SCAN+rVV10 relaxation, perturbation theory with a field and Allen–Feldman sums in our DFT code (100 atoms): 1,443 s on 16 vCPUs (AMD EPYC)."]}